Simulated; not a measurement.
{"formula": "EuYbCu2Sb2", "space_group": "P-3m1", "property": "magnetic ground state among collinear orders", "method": {"name": "r²SCAN", "program": "dft", "known_error": "On compounds whose moments are Eu's in our tests, it told rightly whether a magnet has a net moment or is an antiferromagnet in 40 of 65, gave a net moment to 25 of the 51 antiferromagnets, and gave moments to all 6 that have no magnetic order. Its competing phases and elements may have used any of our builds. Put on one zero, their energies agreed within 0.13 meV per atom in nine of ten, but about one magnetic run in fifty ended in another state."}, "notes": ["The moments are spins alone, and a site's is that within a sphere whose radius is about 0.4 of its atom's shortest bond.", "The values with spin–orbit coupling rest on a further run, with no atom moved and the spins started along c. All the others leave it out.", "The polarisation is averaged over about 0.1 eV.", "Eu's filled 4f levels lie too high, and can add states of one spin at the Fermi level, so the polarisation may be far too large.", "r²SCAN puts Eu's filled 4f levels too high, which narrows the gap of a compound of divalent Eu or closes it, and its volume can be 5% too small. r²SCAN binds trivalent Yb too weakly, by about 0.6 eV for each Yb atom beyond its usual error, and divalent YbCl₂ by 0.4, in our tests against measurement. It also puts Yb's filled 4f levels too high, which narrows the gap of a compound of divalent Yb or closes it.", "r²SCAN can choose the wrong magnetic order in a metal."], "caution": "Some of these results are doubtful; see the notes after them.", "structure": {"cell": {"a": 4.446, "c": 8.226}, "sites": [["Eu", "1a", 0, 0, 0], ["Yb", "1b", 0, 0, 0.5], ["Cu", "2d", "1/3", "2/3", 0.2707], ["Sb", "2d", "1/3", "2/3", 0.7402]], "relaxed_in": "r²SCAN", "starting_structure": "a calculated one from the Open Quantum Materials Database"}, "values": {"magnetic_order": "ferromagnetic", "kind_of_order_is_decided_in_this_method": false, "net_moment_μB_per_formula_unit": 7.02, "magnetisation_T": 0.58, "site_moments_μB": {"Eu": 6.9, "Yb": -0.06}, "spin_polarisation_at_fermi_level_percent": 68, "with_spin_orbit": {"sizes_of_spin_moments_μB": {"Eu": 6.87}, "net_spin_moment_μB_per_formula_unit": 7.03}, "without_it_on_the_same_k_points": {"sizes_of_spin_moments_μB": {"Eu": 6.9}, "net_spin_moment_μB_per_formula_unit": 7.05}, "list_of_orders": [{"order": "parallel spins", "energy_meV_per_magnetic_atom": 0}, {"order": "spins opposed in none of the Eu–Eu pairs at 4.45 Å and all at 8.23 Å", "energy_meV_per_magnetic_atom": 2.1}, {"order": "spins opposed in 2/3 of the Eu–Eu pairs at 4.45 Å and none at 8.23 Å", "energy_meV_per_magnetic_atom": 12.9}, {"order": "spins opposed in 2/3 of the Eu–Eu pairs at 4.45 Å and all at 8.23 Å", "energy_meV_per_magnetic_atom": 13.6}]}, "ground_state": {"method": "r²SCAN", "program": "dft", "energy_above_hull_meV_per_atom": 0}, "notes_on_the_results": {"notes": ["By their coarse meshes of k-points, the list's energies can be several meV off.", "The magnetic order is undecided, since the lowest states are too close to rank with confidence. One of them has opposed spins and no net moment, and the values are for another.", "This is the lowest state found from five collinear starts. The list's distances and energies, per Eu, are from rougher runs with fewer k-points, on the structure relaxed from parallel spins. With the full k-points, and relaxed only where that promised a gain, the best other state lies 2.8 meV per Eu higher. The list leaves out further states, from +13.9 up.", "Spin–orbit coupling takes the ground state's density of states at the Fermi level from 0.27 to 1.24 per eV per atom. So large a change may come from a sharp peak, and is then unreliable."]}}